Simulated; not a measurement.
{"formula": "C9H11NO5", "space_group": "P2_1", "property": "relaxed structure and formation energy", "method": {"name": "r²SCAN+rVV10", "program": "dft", "known_error": "On molecular and organic crystals with hydrogen in our tests, none with a Hubbard U, it put 14 formation energies 0.1 eV per atom below their measured enthalpies, and made volumes 5% too small, on average. Its competing phases and elements may have used any of our builds. Put on one zero, their energies agreed within 0.13 meV per atom in nine of ten, but about one magnetic run in fifty ended in another state."}, "notes": ["The hull is built from a list of measured and predicted phases of these elements, in the same method. Most of those were relaxed by a learned potential and then loosely by DFT, which in a few left the potential's cell as it was.", "The formation energy leaves out zero-point energy, which matters with so much hydrogen.", "The cohesive energy is relative to free atoms, and not to free molecules.", "An organic compound can lie far above the hull and still keep, since its bonds change only over high barriers.", "The groups are judged by their atoms' distances, and leave out bonds to metals.", "A label such as C1 counts that element's sites, in the structure's order.", "The formation energy is relative to graphite, H₂ molecules, O₂ molecules and N₂ molecules.", "Our list of phases has no other structure of this formula, so none was compared.", "In a crystal of molecules, the gap in r²SCAN+rVV10 was typically 35 to 45% narrower than by G₀W₀ in our tests."], "structure": {"cell": {"a": 8.132, "b": 6.168, "c": 9.223, "beta": 108.49}, "sites": [["C", "2a", 0.02, 0, 0.1683], ["C", "2a", 0.0319, 0.7889, 0.2546], ["C", "2a", 0.1032, 0.2761, 0.5579], ["C", "2a", 0.1427, 0.6222, 0.8829], ["C", "2a", 0.1665, 0.7885, 0.4147], ["C", "2a", 0.2921, 0.3, 0.8211], ["C", "2a", 0.3007, 0.5439, 0.8472], ["C", "2a", 0.4394, 0.4052, 0.3052], ["C", "2a", 0.4444, 0.2149, 0.775], ["H", "2a", 0.0575, 0.6596, 0.1837], ["H", "2a", 0.1419, 0.0845, 0.185], ["H", "2a", 0.1358, 0.7956, 0.9019], ["H", "2a", 0.2412, 0.6395, 0.4372], ["H", "2a", 0.25, 0.9302, 0.4359], ["H", "2a", 0.2968, 0.2161, 0.9273], ["H", "2a", 0.306, 0.6263, 0.7442], ["H", "2a", 0.3104, 0.448, 0.2308], ["H", "2a", 0.4184, 0.5868, 0.9394], ["H", "2a", 0.4576, 0.46, 0.4214], ["H", "2a", 0.4593, 0.2309, 0.3037], ["O", "2a", 0.0667, 0.7959, 0.5203], ["O", "2a", 0.0892, 0.4896, 0.9889], ["O", "2a", 0.2154, 0.2844, 0.4965], ["O", "2a", 0.4297, 0.0019, 0.7496], ["O", "2a", 0.4325, 0.8235, 0.2273], ["N", "2a", 0.127, 0.2439, 0.7091]], "relaxed_in": "r²SCAN+rVV10", "before_relaxation": {"source": "a measured one from the Crystallography Open Database", "space_group": "P2_1", "cell": {"a": 8.3, "b": 6.259, "c": 9.34, "beta": 108.02}, "sites": [["C", "2a", 0.0157, 0, 0.169], ["C", "2a", 0.0261, 0.79, 0.2525], ["C", "2a", 0.1069, 0.2779, 0.5608], ["C", "2a", 0.1425, 0.623, 0.8789], ["C", "2a", 0.1582, 0.7886, 0.41], ["C", "2a", 0.2924, 0.3048, 0.8203], ["C", "2a", 0.2993, 0.5458, 0.8446], ["C", "2a", 0.4401, 0.4147, 0.3015], ["C", "2a", 0.4425, 0.2213, 0.7754], ["H", "2a", 0.0493, 0.6706, 0.1906], ["H", "2a", 0.1233, 0.0836, 0.1904], ["H", "2a", 0.1308, 0.7811, 0.8872], ["H", "2a", 0.2276, 0.657, 0.4252], ["H", "2a", 0.234, 0.914, 0.4234], ["H", "2a", 0.2971, 0.2361, 0.9181], ["H", "2a", 0.3079, 0.6183, 0.7531], ["H", "2a", 0.3287, 0.4392, 0.2275], ["H", "2a", 0.4011, 0.5828, 0.9293], ["H", "2a", 0.4432, 0.4798, 0.3977], ["H", "2a", 0.4604, 0.2607, 0.3153], ["O", "2a", 0.0602, 0.7967, 0.5152], ["O", "2a", 0.0908, 0.4924, 0.9869], ["O", "2a", 0.2163, 0.2864, 0.4994], ["O", "2a", 0.4299, 0.0098, 0.7519], ["O", "2a", 0.4378, 0.8285, 0.2292], ["N", "2a", 0.1303, 0.2467, 0.7106]]}}, "values": {"formation_energy_eV_per_atom": -0.388, "energy_above_hull_meV_per_atom": 261, "cohesive_energy_eV_per_atom": 4.78, "band_gap_eV": 4.69, "gap_is_direct": false, "least_direct_gap_eV": 4.73, "density_g_per_cm3": 1.61, "volume_Å3_per_atom": 8.44, "magnetic_order": "none", "covalent_groups_of_non_metals_per_formula_unit": {"C9H11NO5": 1}, "dimensions_of_bonding": 0, "is_polar": true, "nearest_neighbours_Å": {"C–H": 1.09, "C–O": 1.21, "C–N": 1.36}, "neighbours": {"C1 and C4": "1 H at 1.09 Å, 1 O at 1.44 Å and 2 C at 1.46 to 1.51 Å", "C2 and C6": "1 H at 1.09 to 1.10 Å, 1 N at 1.45 to 1.46 Å and 2 C at 1.51 to 1.53 Å", "C3": "2 O at 1.22 and 1.35 Å and 1 N at 1.36 Å", "C5": "2 H at 1.09 Å (112° apart), 1 O at 1.45 Å and 1 C at 1.53 Å (O–C–C 105°)", "C7": "2 H at 1.09 Å (107° apart) and 2 C at 1.50 and 1.52 Å (C–C–C 111°)", "C8": "3 H at 1.09 Å and 1 O at 1.44 Å", "C9": "2 O at 1.21 and 1.33 Å (125° apart) and 1 C at 1.53 Å", "H1, H2, H3, H4, H5, H6, H7, H8, H9, H10 and H11": "1 C at 1.09 to 1.10 Å", "O1 and O4": "2 C at 1.33 to 1.45 Å (110 to 116° apart)", "O2": "2 C at 1.44 Å (61° apart)", "O3 and O5": "1 C at 1.21 to 1.22 Å", "N": "3 C (1 at 1.36, 1 at 1.45 and 1 at 1.46 Å)"}, "lowest_mixture_of_other_formulas": [{"formula": "H2O", "space_group": "R-3", "share_of_atoms": 0.346, "formation_energy_eV_per_atom": -1.067, "structure_is_from": "the Materials Project"}, {"formula": "(NH4)2CO3·H2O", "space_group": "Pnma", "share_of_atoms": 0.327, "formation_energy_eV_per_atom": -0.855, "structure_is_from": "OQMD"}, {"formula": "C", "share_of_atoms": 0.327}], "energy_above_that_mixture_meV_per_atom": 261}, "measured": ["Measured at 80 K: a = 8.300 Å, b = 6.259 Å, c = 9.340 Å and β = 108.02° (Lumbroso et al., Organic & biomolecular chemistry, 2021; COD 7157828). The relaxed volume is 4.9% smaller. In the measured cell, the relaxed fractional coordinates put every atom but H within 0.08 Å of its measured place, and every H within 0.24 Å. A measured place of H is often rough, above all where it was found with X-rays, which hardly see H and put it too near the atom that it is bonded to."], "notes_on_the_results": {"notes": ["DFT reaches this structure both by itself and after a learned potential has taken the relaxation's first steps. No distortion of lower symmetry was looked for, except any that an order of spins or orbitals brings, so the crystal may be unstable against one.", "The strongest bonds, judged by their lengths, form separate C₉H₁₁O₅N groups, and the shortest contact between those is H–H at 2.12 Å. Between atoms other than H it is C–O at 2.99 Å.", "No moments survive from a start with parallel spins.", "The band gap is indirect, from the zone-boundary point k = (0.5, 0, −0.5) to the zone-boundary point k = (0, 0, 0.5). The least direct gap lies at a point near k = (0.31, 0, −0.46). Here k is in the reciprocal axes of the conventional cell."]}, "run_times": {"relaxation_and_ground_state": ["The learned potential PET-MAD, first guess at the structure, which DFT may not use (52 atoms): 23 s on 4 vCPUs (Intel Xeon).", "r²SCAN+rVV10 single point, 2 runs (52 atoms, 24 k-points, spin-polarised): 19 s each on 16 vCPUs (AMD EPYC).", "r²SCAN+rVV10 relaxation, 4 runs (52 atoms): from 23 s (96 k-points, 2 steps) to 36 s (24 k-points, 15 steps) on 16 vCPUs (AMD EPYC), summing to 1.9 min.", "r²SCAN+rVV10 single point with band energies, 3 runs (52 atoms, 24 k-points): from 10 s (bands at 20 k-points) to 25 s (bands at 62 k-points) on 16 vCPUs (AMD EPYC), summing to 50 s.", "Together these used 56 vCPU-minutes."]}}